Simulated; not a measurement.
{"formula": "CaIn4SnSe8", "space_group": "R3m", "property": "band gap", "method": {"name": "HSE06, without phonons or spin–orbit coupling, but for the values that name the coupling", "program": "dft", "known_error": "In our tests HSE06 closed several narrow gaps, of up to 0.3 eV, and an optical one of 0.75 eV. A zero can also be false where the real crystal has a lower symmetry."}, "notes": ["The calculation keeps the crystal's symmetry, so it could miss a gap that needs orbitals or charges to order, or atoms to pair."], "structure": {"cell": {"a": 8.215, "c": 20.301}, "sites": [["Ca", "3a", 0, 0, 0], ["In", "3a", 0, 0, 0.2445], ["In", "9b", 0.1693, 0.8307, 0.4588], ["Sn", "3a", 0, 0, 0.6322], ["Se", "3a", 0, 0, 0.3828], ["Se", "3a", 0, 0, 0.8639], ["Se", "9b", 0.1554, 0.8446, 0.7192], ["Se", "9b", 0.1758, 0.8242, 0.2031]], "relaxed_in": "r²SCAN+rVV10", "starting_structure": "a calculated one from the Alexandria database"}, "values": {"band_gap_eV": 0.0, "band_gap_with_spin_orbit_eV": 0.0}, "ground_state": {"method": "r²SCAN+rVV10", "program": "dft", "energy_above_hull_meV_per_atom": 104, "band_gap_eV": 0.0, "band_gap_with_spin_orbit_eV": 0.0, "magnetic_order": "none"}, "notes_on_the_results": {"notes": ["When HSE06 is made self-consistent with spin–orbit coupling, there is still no gap."]}, "run_times": {"this_property": ["HSE06 single point with band energies (14 atoms, 50 k-points, bands at 4 k-points): 92 s on 16 vCPUs (AMD EPYC).", "r²SCAN+SOC single point with band energies (14 atoms, 4×4×4 k-mesh, with a search for the band edges over many further k-points): 37 s on 16 vCPUs (AMD EPYC).", "HSE06+SOC single point with band energies (14 atoms, 50 k-points, bands at 3 k-points): 13 min on 16 vCPUs (AMD EPYC).", "r²SCAN single point, 2 runs (14 atoms): 15 s (3×3×3 k-mesh) and 38 s (6×6×6 k-mesh) on 4 vCPUs (AMD EPYC).", "r²SCAN single point with band energies (14 atoms, 5×5×5 k-mesh, bands at 65 k-points): 28 s on 16 vCPUs (Intel Xeon).", "Together these used 4.1 vCPU-hours."]}}